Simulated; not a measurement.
{"formula": "Zr4GaC2Sb", "space_group": "P-6m2", "property": "relaxed structure and formation energy", "method": {"name": "r²SCAN", "program": "dft", "known_error": "On alloys and other crystals with few anions or none in our tests, it missed measured formation enthalpies by 0.05 eV per atom and volumes by 1.5% on average. Its competing phases and elements may have used any of our builds. Put on one zero, their energies agreed within 0.13 meV per atom in nine of ten, but about one magnetic run in fifty ended in another state."}, "notes": ["A learned potential took the relaxation's first steps, and DFT finished it. No distortion of lower symmetry was looked for, except any that an order of spins or orbitals brings, so the crystal may be unstable against one.", "The values with spin–orbit coupling rest on a further run, with no atom moved. All the others leave it out.", "The hull is built from a list of measured and predicted phases of these elements, in the same method. Most of those were relaxed by a learned potential and then loosely by DFT, which in a few left the potential's cell as it was.", "In our tests the cohesive energies of 22 transition metals missed by 0.4 eV per atom on average, and a compound carries its elements' errors in proportion.", "The states at the Fermi level are averaged over about 0.1 eV.", "A label such as Zr1 counts that element's sites, in the structure's order.", "Our list of phases has no other structure of this formula, so none was compared."], "structure": {"cell": {"a": 3.382, "c": 14.121}, "sites": [["Zr", "2g", 0, 0, 0.3354], ["Zr", "2h", "1/3", "2/3", 0.1588], ["Ga", "1a", 0, 0, 0], ["C", "2i", "2/3", "1/3", 0.2471], ["Sb", "1d", "1/3", "2/3", 0.5]], "relaxed_in": "r²SCAN", "before_relaxation": {"source": "a calculated one from the Open Quantum Materials Database", "space_group": "P-6m2", "cell": {"a": 3.383, "c": 14.231}, "sites": [["Zr", "2g", 0, 0, 0.3354], ["Zr", "2h", "1/3", "2/3", 0.1593], ["Ga", "1a", 0, 0, 0], ["C", "2i", "2/3", "1/3", 0.2469], ["Sb", "1d", "1/3", "2/3", 0.5]]}}, "values": {"formation_energy_eV_per_atom": -0.859, "energy_above_hull_meV_per_atom": 50, "cohesive_energy_eV_per_atom": 6.28, "band_gap_eV": 0.0, "states_at_fermi_level_per_eV_per_atom": 0.39, "unenhanced_sommerfeld_coefficient_mJ_per_K2_per_mol_of_atoms": 0.91, "density_g_per_cm3": 6.89, "volume_Å3_per_atom": 17.48, "magnetic_order": "none", "formation_energy_with_spin_orbit_eV_per_atom": -0.859, "band_gap_with_spin_orbit_eV": 0.0, "states_at_fermi_level_with_spin_orbit_per_eV_per_atom": 0.39, "dimensions_of_bonding": 3, "is_polar": false, "nearest_neighbours_Å": {"Zr–C": 2.32, "Zr–Ga": 2.97, "Zr–Sb": 3.04}, "neighbours": {"Zr1": "3 C at 2.32 Å, 3 Sb at 3.04 Å and 9 Zr (3 at 3.17 and 6 at 3.38 Å)", "Zr2": "3 C at 2.32 Å, 3 Ga at 2.97 Å and 9 Zr (3 at 3.17 and 6 at 3.38 Å)", "Ga": "6 Zr at 2.97 Å", "C": "6 Zr at 2.32 Å [CZr₆ octahedron, angles 86 to 94°]", "Sb": "6 Zr at 3.04 Å and 6 Sb at 3.38 Å [anticuboctahedron]"}, "shortest_distances_of_other_pairs_Å": {"Ga–Ga": 3.38}, "lowest_mixture_of_other_formulas": [{"formula": "ZrC", "space_group": "Fm-3m", "share_of_atoms": 0.5, "formation_energy_eV_per_atom": -1.003, "structure_is_from": "the Materials Project"}, {"formula": "Zr5GaSb3", "space_group": "P6_3/mcm", "share_of_atoms": 0.375, "formation_energy_eV_per_atom": -0.873, "structure_is_by_analogy": true}, {"formula": "ZrGa2", "space_group": "Imma", "share_of_atoms": 0.125, "formation_energy_eV_per_atom": -0.642, "structure_is_from": "our own calculations"}], "energy_above_that_mixture_meV_per_atom": 50}, "notes_on_the_results": {"notes": ["Through its 3 C, each Zr shares edges with 3 Zr, and corners with 9 Zr (Zr–C–Zr 94 to 180°). That count leaves out Ga and Sb.", "The formation energy is relative to ω-Zr (lower in r²SCAN than its usual form), α-Ga, graphite and rhombohedral Sb.", "The ZrGa₂ in the mixture lies 26 meV per atom below a measured form, which is in space group Cmmm (COD 1522709).", "No lower state came from starting with parallel or opposed spins."]}, "run_times": {"relaxation_and_ground_state": ["The learned potential PET-MAD, first guess at the structure, which DFT may not use (8 atoms): 12 s on 4 vCPUs (AMD EPYC).", "r²SCAN single point, 9 runs (8 atoms): from 7 s (363 k-points, light settings) to 15 s (900 k-points) on 4 vCPUs (AMD EPYC), summing to 95 s.", "r²SCAN single point, 3 runs (16 atoms, spin-polarised, light settings): from 13 s (242 k-points) to 25 s (288 k-points) on 16 vCPUs (AMD EPYC), summing to 55 s.", "r²SCAN relaxation (8 atoms, 363 k-points, 5 steps): 19 s on 4 vCPUs (AMD EPYC).", "r²SCAN single point with band energies (8 atoms, 432 k-points, bands at 144 k-points): 29 s on 4 vCPUs (AMD EPYC).", "r²SCAN single point with density of states (8 atoms, 162 k-points, 1,296-point k-mesh for the density of states): 18 s on 4 vCPUs (AMD EPYC).", "r²SCAN+SOC single point with density of states (8 atoms, 162 k-points, 1,296-point k-mesh for the density of states): 18 s on 16 vCPUs (AMD EPYC).", "Together these used 31 vCPU-minutes."]}}